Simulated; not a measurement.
{"formula": "CsLuCdTe3", "space_group": "Cmcm", "property": "lattice thermal conductivity", "of": {"temperature_K": 600}, "method": {"name": "the phonons' Boltzmann equation with three-phonon, four-phonon and isotope scattering, and wave-like tunnelling between branches, on forces from r²SCAN+rVV10", "program": "The DFT code, phono3py 4.13 and FourPhonon 1.3, with our own scripts for the force constants", "known_error": "In our tests near 300 K, some in PBEsol, crystals that were too anharmonic for this method or had imaginary modes came out at 0.3 to 4 times the measured value."}, "notes": ["An element's sites are numbered in the order in which the structure lists them.", "Wavevectors q are in the reciprocal axes of the conventional cell. After ≡ comes the shortest equivalent one.", "The values leave out spin–orbit coupling.", "The remaining notes are on the crystal's structure and ground state.", "The gap in r²SCAN+rVV10 is typically 20 to 30% too narrow, by our tests.", "With spin–orbit coupling a gap in r²SCAN+rVV10 is usually too narrow, so it needn't be nearer the real one than the gap without."], "caution": "Some of these results are doubtful; see the notes after them.", "values": {"conductivity_W_per_m_K": null}, "structure": {"cell": {"a": 4.438, "b": 16.738, "c": 11.662}, "sites": [["Cs", "4c", 0, 0.2507, 0.25], ["Lu", "4a", 0, 0, 0], ["Cd", "4c", 0, 0.5422, 0.25], ["Te", "4c", 0, 0.9365, 0.25], ["Te", "8f", 0, 0.3771, 0.5419]], "relaxed_in": "r²SCAN+rVV10", "starting_structure": "a measured one from the Crystallography Open Database"}, "ground_state": {"method": "r²SCAN+rVV10", "program": "dft", "energy_above_hull_meV_per_atom": 0, "magnetic_order": "none"}, "notes_on_the_results": {"notes": ["The conductivity isn't settled, since in displacements as large as thermal motion's at 600 K the cubic forces are 31.0% of the harmonic ones, and we trust force constants of the lattice at rest only up to 30%. Its phonons' widths are on average 4.9% of their frequencies. The fitted force constants give no imaginary phonon.", "The solution itself came to 0.56 W/(m K), as a mean over directions. That and the figures below may be far off, and count as no values. In our tests, crystals that were too anharmonic mostly came out at 0.4 to 0.9 times their measured conductivities, but CuI at 4 times. The force constants were fitted to the forces in 118 randomly displaced supercells, with Born charges found by perturbation theory with r²SCAN.", "By direction, the solution came to 0.80 W/(m K) along a, 0.26 along b and 0.61 along c.", "The heat capacity is 1.14 MJ/(m³ K). In displacements as large as classical thermal motion's, the cubic forces are 31% of the harmonic ones. The strongest bonds set that figure, which says little of a loosely held atom. Over all the modes, most of which carry little heat, the phonons' widths are on average 4.9% of their frequencies. Four-phonon collisions make 21% of the scattering of those that carry the heat.", "Half of the heat is carried by phonons below 30 cm⁻¹, and nine tenths below 75, in a spectrum that reaches 178. Half is carried by free paths of over 7.4 nm, in modes that hold 2.1% of the heat capacity. Half is carried by phonons that are faster than 1.3 km/s, and half by those that live longer than 5.6 ps. These medians follow whichever modes still carry the heat, so more scattering can raise them. Those figures are of the mean over directions. In the worst one, half of the heat is carried by modes that hold 0.64% of the heat capacity, and the carriers' velocities have a median component that way of 0.72 km/s, and their lifetimes a median of 6.9 ps. In the best, those are 1.6%, 1.1 km/s and 5.6 ps.", "By frequency, in steps of 20 cm⁻¹ from zero, the shares of the heat are 27, 42, 16, 6, 2 and 3%, with 4% above 120. By branch, counted from the lowest at each wavevector, the first 6 carry 16, 20, 23, 7, 8 and 2%, and the other 30 together 24%.", "These are the 8 modes with the largest shares of the heat on this mesh of 750 wavevectors, each with its number of equivalent wavevectors, its frequency, speed and lifetime, and their joint share: branch 3 at q = (1/15, 0, 0), ×2, 15 cm⁻¹, 2.9 km/s, 44 ps, 3.7%; branch 3 at q = (1/15, 1/5, 1/5), ×8, 24 cm⁻¹, 2.7 km/s, 7.7 ps, 1.8%; branch 3 at q = (1/15, 0, 1/5), ×4, 22 cm⁻¹, 2.8 km/s, 11 ps, 1.7%; branch 2 at q = (0, 0, 1/5), ×2, 10 cm⁻¹, 1.7 km/s, 45 ps, 1.6%; branch 3 at q = (0, 1/5, 1/5), ×4, 20 cm⁻¹, 2.9 km/s, 8.5 ps, 1.4%; branch 3 at q = (0, 0, 1/5), ×2, 18 cm⁻¹, 3.0 km/s, 12 ps, 1.3%; branch 2 at q = (1/15, 0, 0), ×2, 9 cm⁻¹, 1.7 km/s, 44 ps, 1.3%; branch 3 at q = (1/15, 1/5, 0), ×4, 17 cm⁻¹, 2.7 km/s, 11 ps, 1.3%. The modes nearest Γ also stand for the longer waves that the mesh misses, so their shares, and those of the lowest frequencies, depend on the mesh. The four-phonon rates are sampled at random, so the lifetime and share of a mode that is scattered mostly that way can be far off.", "It would be 25% higher without four-phonon scattering, the same with one isotope of each element, and 1% lower by relaxation times, which treat every collision as resisting the flow. Tunnelling between modes gives 17% of it, or 0.09 W/(m K), which is left out of the shares of the heat above. Our own correction for the longest sound waves, which phono3py's mesh samples poorly, gives 8% of the conductivity. In grains of 100 nm, whose walls scatter every phonon, it is 0.50 W/(m K), or 89% as much. That includes 0.09 W/(m K) of tunnelling, which was calculated again with the walls' scattering added to the modes' widths. Of the heat in those grains, tunnelling aside, half is carried below 32 cm⁻¹ and nine tenths below 81, and the lowest three branches carry 54%. With tunnelling, the conductivity within such a grain is 0.70 W/(m K) along a, 0.23 along b and 0.55 along c. Tunnelling isn't calculated again for the mean values without four-phonon scattering and with one isotope of each element, but is held at 0.09 W/(m K).", "By the fitted force constants, the lowest optical mode at Γ is 32 cm⁻¹, with 40% of its kinetic energy on Te (32% on Te2), 33% on Lu and 26% on Cs; and the lowest mode of the waves that double the cell, at the zone-boundary point q = (1, 0, 0) ≡ (0, 1, 0), is 18 cm⁻¹, moving the atoms mostly along c, with 51% of its kinetic energy on Te (28% on Te2 and 23% on Te1), 33% on Lu and 15% on Cd. Under 40 cm⁻¹ the fit can be off by tens of cm⁻¹, and can hide a weak instability. A mode can be low because its atoms are heavy, so these shares needn't show which atom is held most loosely.", "At 600 K its phonons are strongly damped. Heat then also shifts their frequencies, which is left out, and can change the value by a third or more.", "A separate calculation of its harmonic spectrum, by frozen waves, found no imaginary mode at its own wavevectors."]}, "run_times": {"this_property": ["Drawing of randomly displaced supercells: 1 s on 4 vCPUs (Intel Xeon).", "r²SCAN+rVV10 single point, 97 runs: from 32 s (48 atoms, 4 k-points) to 10 min (60 atoms, 8 k-points) on 4 vCPUs, summing to 2.4 h.", "r²SCAN+rVV10 single point, 20 runs: from 11 s (48 atoms, 4 k-points) to 33 s (48 atoms, 2×2×2 k-mesh) on 16 vCPUs, summing to 6.3 min.", "r²SCAN+rVV10 single point, 5 runs: from 4 s (48 atoms, 2×2×2 k-mesh) to 4 s (60 atoms, 8 k-points) on one H100 GPU, summing to 19 s.", "r²SCAN DFPT permittivity and Born charges with their ground state (12 atoms, 48 k-points, 216-point k-mesh for the density and further k-points of its own for the field's response): 5.1 min on 16 vCPUs (Intel Xeon).", "phono3py and FourPhonon, phonon Boltzmann transport with three-phonon scattering and randomly sampled four-phonon processes, after a fit of force constants to given forces (12 atoms, 750 three-phonon q-points): 3.8 min on 16 vCPUs (AMD EPYC).", "Together these used 14 vCPU-hours and 19 s of an H100."]}}